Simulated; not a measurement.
{"formula": "ScP", "space_group": "P6_3/mmc", "property": "band gap", "method": {"name": "HSE06, without phonons or spin–orbit coupling", "program": "dft", "known_error": "In our tests HSE06 closed several narrow gaps, of up to 0.3 eV, and an optical one of 0.75 eV. A zero can also be false where the real crystal has a lower symmetry."}, "structure": {"cell": {"a": 3.747, "c": 12.592}, "sites": [["Sc", "4f", "1/3", "2/3", 0.6215], ["P", "2a", 0, 0, 0], ["P", "2c", "1/3", "2/3", 0.25]], "relaxed_in": "r²SCAN", "starting_structure": "a calculated one from the Alexandria database"}, "values": {"band_gap_eV": 0.0}, "measured": ["Measured on ScP (Fm-3m): band gap 1.1 eV.", "Measured on ScP (Fm-3m): band gap 1.1 eV (p to d gap)."], "ground_state": {"method": "r²SCAN", "program": "dft", "energy_above_hull_meV_per_atom": 57, "band_gap_eV": 0.0, "magnetic_order": "none"}, "notes_on_the_results": {"notes": ["The remaining notes are on the crystal's structure and ground state.", "The crystal lies 57 meV per atom above another structure of this formula, a measured one (COD 2310238) in space group Fm-3m."]}, "run_times": {"this_property": ["HSE06 single point with band energies (8 atoms, 147 k-points, bands at 3 k-points): 20 s on 16 vCPUs (Intel Xeon)."]}}